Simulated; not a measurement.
{"formula": "GaMo4S8", "space_group": "R3m", "property": "vacancy", "of": {"defect": "Ga vacancy", "charge": 0}, "method": {"name": "r²SCAN supercell, relaxed in a fixed cell", "program": "dft", "known_error": "In 25 pure metals the vacancy's energy was 0.3 eV from the measured one on average and up to 1.1 eV off, and five vacancies other than O's in compounds with a gap were 0.2 to 1.1 eV too low; no alloy or metallic compound was checked, and of magnetic compounds only two oxides, whose O vacancies were 0.3 and 0.9 eV too high."}, "notes": ["It is in a ferromagnetic supercell of 78 atoms that repeats every 11.9 Å.", "In the compound the chemical potential of Ga is at most its element's, and wherever it is lower, the vacancy costs less by as much.", "Only the neutral defect was calculated, though in a crystal with a gap a charged one may cost less.", "The remaining notes are on the crystal's structure and ground state.", "r²SCAN can choose the wrong magnetic order, or give one to a crystal that really has none."], "caution": "The crystal's structure or ground state is in some doubt; see the notes after the results.", "structure": {"cell": {"a": 6.962, "c": 16.763}, "sites": [["Ga", "3a", 0, 0, 0], ["Mo", "3a", 0, 0, 0.4031], ["Mo", "9b", 0.1959, 0.8041, 0.2012], ["S", "3a", 0, 0, 0.1365], ["S", "3a", 0, 0, 0.6323], ["S", "9b", 0.1793, 0.8207, 0.4583], ["S", "9b", 0.1803, 0.8197, 0.9572]], "relaxed_in": "r²SCAN", "starting_structure": "a calculated one from the Materials Project"}, "values": {"formation_energy_with_its_atom_put_in_its_element_eV": 3.19, "the_same_with_no_atom_moved_eV": 3.89, "element_as": "α-Ga (space group Cmce)", "change_of_net_moment_muB": -3.0}, "ground_state": {"method": "r²SCAN", "program": "dft", "energy_above_hull_meV_per_atom": 0, "magnetic_order": "ferromagnetic", "kind_of_order_is_decided_in_this_method": false}, "notes_on_the_results": {"notes": ["Relaxing moves the nearest atoms: 4 S by 0.06 Å outwards on average.", "The crystal's gap in r²SCAN is 0.32 eV, and the vacancy leaves no level deep in it, and no free electrons or holes.", "Relaxed again without the vacancy, the supercell stays 0.14 eV above the undistorted crystal, so the vacancy is set against the undistorted one, with only 0.05 eV taken off for that. A learned potential (PET-OMat) gave DFT its first guess, and found no other low minimum by pushing the atoms around this vacancy. Four further starting structures for DFT had a new bond between two of the vacancy's anions, or one anion moved into the empty site. Those gave no clearly lower form. Also relaxed: the same site from a starting structure with bonded anions, 0.02 eV higher (its largest move is Mo's 0.14 Å); the same site from a starting structure with bonded anions, 0.05 eV higher (its largest move is Mo's 0.13 Å); the same site from a starting structure with an anion in the empty site, 2.52 eV higher (its largest move is S's 2.09 Å, its shortest new contact is S–S at 2.13 Å and its highest filled level lies about 0.1 eV above the valence band).", "The remaining notes are on the crystal's structure and ground state.", "The magnetic order is undecided, since the lowest states are too close to rank with confidence.", "The gap depends on the order: in r²SCAN and on the same k-points, another state, with opposed spins and no net moment, has a gap that is 0.11 eV wider.", "In r²SCAN, a gap as narrow as this crystal's is often half the real one, or less."]}, "run_times": {"this_property": ["The learned potential PET-OMat, relaxations of a supercell with a vacancy (77 atoms, 1 defect position): 35 s on 16 vCPUs (Intel Xeon).", "r²SCAN relaxation in a fixed cell, 6 runs (8 k-points, spin-polarised): from 1.9 min (78 atoms, 7 steps) to 8.3 min (77 atoms, 26 steps) on 16 vCPUs (AMD EPYC), summing to 26 min.", "r²SCAN single point, 15 runs (spin-polarised): from 43 s (77 atoms, 8 k-points) to 3.7 min (77 atoms, 36 k-points) on 16 vCPUs (AMD EPYC), summing to 22 min.", "r²SCAN single point, 2 runs (13 atoms, spin-polarised): 26 s (48 k-points) and 64 s (216 k-points) on 4 vCPUs (AMD EPYC).", "Together these used 13 vCPU-hours.", "Its runs, timed or not, include those on the perfect crystal, but not any shared ones behind its element's energy."]}}